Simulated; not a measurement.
{"formula": "AgBi2SbO6", "space_group": "R3", "property": "Raman spectrum", "method": {"name": "harmonic modes at Γ, from force constants, Born charges and Raman tensors by perturbation theory in r²SCAN, with Placzek's formula for a powder's areas at 532 nm and 300 K, off resonance", "program": "The DFT code, with our own scripts for the modes, their symmetries and their areas", "known_error": "In our tests on 40 insulators, half of 110 measured Raman lines were met within 1.4%, and nine in ten within 7%; the line of largest area was the one that is measured strongest in 8 of 10 crystals (whose spectra we took from memory), and no efficiency was set against a measured one."}, "notes": ["Strongest means of largest area. Widths aren't calculated, and a narrow line may stand taller.", "Only a few kinds of bond are examined in naming a mode's motion, so it may also stretch others.", "Polar modes are given at their transverse frequencies, with only the Raman area that is scattered within about 15 cm⁻¹ of those. Their longitudinal and oblique waves scatter at other frequencies, and are left out of the lines, the total and the shares.", "The vibrations are calculated without spin–orbit coupling, which can shift them with such heavy atoms.", "Stability away from Γ wasn't calculated.", "The remaining notes are on the crystal's structure and ground state.", "r²SCAN puts Cu's and Ag's filled d levels too high, so such a compound's gap is typically 0.8 to 1.5 eV too narrow, and can close.", "With spin–orbit coupling a gap in r²SCAN is usually too narrow, so it needn't be nearer the real one than the gap without."], "caution": "Some of these results are doubtful; see the notes after them.", "values": {"lines_allowed_by_symmetry": 18, "strongest_line_cm-1": 160, "strongest_line_percent_of_area": 22, "strongest_line_efficiency_1e-9_per_cm_per_sr": 530, "total_efficiency_1e-9_per_cm_per_sr": 2500, "lines": [{"frequency_cm-1": 54, "symmetry": "A", "area_percent_of_strongest": 2, "kinetic_energy_and_motion": "Ag 83%"}, {"frequency_cm-1": 79, "symmetry": "E", "area_percent_of_strongest": 85, "kinetic_energy_and_motion": "Bi 78%"}, {"frequency_cm-1": 93, "symmetry": "A", "area_percent_of_strongest": 3, "kinetic_energy_and_motion": "Bi 81%"}, {"frequency_cm-1": 107, "symmetry": "E", "area_percent_of_strongest": 11, "kinetic_energy_and_motion": "Ag 64%, Bi 24%"}, {"frequency_cm-1": 144, "symmetry": "E", "area_percent_of_strongest": 58, "kinetic_energy_and_motion": "Bi 39%, O 29%, Sb 23%"}, {"frequency_cm-1": 160, "symmetry": "A", "area_percent_of_strongest": 100, "kinetic_energy_and_motion": "O 47%, Bi 34%, Sb 19%; stretches Bi–O"}, {"frequency_cm-1": 217, "symmetry": "A", "area_percent_of_strongest": 30, "kinetic_energy_and_motion": "O 77%; turns SbO₆ groups"}, {"frequency_cm-1": 231, "symmetry": "E", "area_percent_of_strongest": 12, "kinetic_energy_and_motion": "O 94%"}, {"frequency_cm-1": 305, "symmetry": "A", "area_percent_of_strongest": 8, "kinetic_energy_and_motion": "O 99%; bends SbO₆ groups"}, {"frequency_cm-1": 306, "symmetry": "E", "area_percent_of_strongest": 30, "kinetic_energy_and_motion": "O 80%, Sb 19%; bends SbO₆ groups"}, {"frequency_cm-1": 337, "symmetry": "E", "area_percent_of_strongest": 10, "kinetic_energy_and_motion": "O 86%; bends SbO₆ groups"}, {"frequency_cm-1": 354, "symmetry": "A", "area_percent_of_strongest": 10, "kinetic_energy_and_motion": "O 66%, Sb 31%; bends SbO₆ groups"}, {"frequency_cm-1": 394, "symmetry": "E", "area_percent_of_strongest": 15, "kinetic_energy_and_motion": "O 99%; bends SbO₆ groups"}, {"frequency_cm-1": 473, "symmetry": "A", "area_percent_of_strongest": 1, "kinetic_energy_and_motion": "O 97%; bends SbO₆ groups"}, {"frequency_cm-1": 475, "symmetry": "E", "area_percent_of_strongest": 4, "kinetic_energy_and_motion": "O 98%; stretches Sb–O antisymmetrically"}, {"frequency_cm-1": 556, "symmetry": "E", "area_percent_of_strongest": 7, "kinetic_energy_and_motion": "O 91%; stretches Sb–O antisymmetrically"}, {"frequency_cm-1": 574, "symmetry": "A", "area_percent_of_strongest": "<1", "kinetic_energy_and_motion": "O 96%; stretches Sb–O antisymmetrically"}, {"frequency_cm-1": 624, "symmetry": "A", "area_percent_of_strongest": 76, "kinetic_energy_and_motion": "O 100%; stretches Sb–O symmetrically"}], "optical_modes_by_where_symmetry_allows_them": {"Raman and infrared": "9A + 9E"}, "mean_electronic_permittivity": 5.51}, "structure": {"cell": {"a": 5.919, "c": 14.529}, "sites": [["Ag", "3a", 0, 0, 0], ["Bi", "3a", 0, 0, 0.2413], ["Bi", "3a", 0, 0, 0.7535], ["Sb", "3a", 0, 0, 0.4536], ["O", "9b", -0.003, 0.7442, 0.3583], ["O", "9b", 0.0143, 0.4111, 0.1855]], "relaxed_in": "r²SCAN", "starting_structure": "a calculated one from the Alexandria database"}, "ground_state": {"method": "r²SCAN", "program": "dft", "energy_above_hull_meV_per_atom": 71, "magnetic_order": "none"}, "notes_on_the_results": {"notes": ["The line at 79 cm⁻¹ is 85% as strong as the strongest, so a small error could make them change places.", "In the vibration at 160 cm⁻¹, with the largest move of an atom taken as 0.1 Å, the first-order changes of length include +0.03 Å for Ag–O (2.26 Å long) and −0.11 to +0.09 Å for Bi–O (2.27 to 2.53 Å long, and changing most at 2.53).", "For the three strongest lines, the sites with at least 15% of the kinetic energy are: Bi1 (33%), O2 (31%), Sb (19%) and O1 (15%) in the A line at 160 cm⁻¹; Bi1 (49%) and Bi2 (28%) in the E line at 79 cm⁻¹; O1 (58%) and O2 (42%) in the A line at 624 cm⁻¹. An element's sites are numbered in the structure's order.", "The remaining notes are on the crystal's structure and ground state.", "In a separate calculation of its elastic constants at 0 K, a strain lowered the structure's energy, so it came out mechanically unstable. These values are for it undistorted."]}, "run_times": {"this_property": ["r²SCAN DFPT Γ-point phonons, permittivity and Born charges with their ground state (10 atoms, 4×4×4 k-mesh, further k-points of its own for the field's response): 30 s on 16 vCPUs (Intel Xeon).", "r²SCAN DFPT Raman tensors and χ⁽²⁾ with their ground state (10 atoms, 3×3×3 k-mesh, 5×5×5 k-mesh for the density and further k-points of its own for the field's response): 41 s on 16 vCPUs (Intel Xeon).", "Together these used 19 vCPU-minutes."]}}